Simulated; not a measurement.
{"formula": "Y2MgFe", "space_group": "P4/mmm", "property": "relaxed structure and formation energy", "method": {"name": "r²SCAN", "program": "dft", "known_error": "On magnetic metals in our tests, it missed measured formation enthalpies by 0.08 eV per atom and volumes by 2% on average. Its competing phases and elements may have used any of our builds. Put on one zero, their energies agreed within 0.13 meV per atom in nine of ten, but about one magnetic run in fifty ended in another state."}, "notes": ["A learned potential took the relaxation's first steps, and DFT finished it. No distortion of lower symmetry was looked for, except any that an order of spins or orbitals brings, so the crystal may be unstable against one.", "The hull is built from a list of measured and predicted phases of these elements, in the same method. Most of those were relaxed by a learned potential and then loosely by DFT, which in a few left the potential's cell as it was.", "In our tests the cohesive energies of 22 transition metals missed by 0.4 eV per atom on average, and a compound carries its elements' errors in proportion.", "The states at the Fermi level are averaged over about 0.1 eV.", "The formation energy is relative to hcp Y (ferromagnetic in r²SCAN, unlike the real metal; the moments lower that metal by about 40 meV per Y atom), hcp Mg and ferromagnetic bcc Fe.", "Our list of phases has no other structure of this formula, so none was compared.", "r²SCAN puts the magnetic metals Cr, Fe and Co too low in energy beside many of their compounds, so one that has been made can seem unstable, most of all where that element is among its competing phases. In our tests, the formation energies of CoSb, Co₂P, Zr₂Co, HfCo₂, FeGe, FeSi and Cr₃Si lay about 0.1 to 0.2 eV per atom above measured ones, but those of Pt's alloys with Cr or Fe (CrPt₃, FePt, FePt₃ and Fe₃Pt) lay about as far below.", "r²SCAN can give a metal moments that are too large, or that the real one lacks, and can choose the wrong order."], "caution": "Some of these results are doubtful; see the notes after them.", "values": {"formation_energy_eV_per_atom": 0.048, "energy_above_hull_meV_per_atom": 110, "cohesive_energy_eV_per_atom": 3.61, "band_gap_eV": 0.0, "states_at_fermi_level_per_eV_per_atom": 0.68, "unenhanced_sommerfeld_coefficient_mJ_per_K2_per_mol_of_atoms": 1.6, "density_g_per_cm3": 4.36, "volume_Å3_per_atom": 24.57, "magnetic_order": "ferromagnetic", "kind_of_order_is_decided_in_this_method": true, "net_moment_μB_per_formula_unit": 1.74, "dimensions_of_bonding": 3, "is_polar": false, "nearest_neighbours_Å": {"Y–Fe": 2.99, "Y–Mg": 3.39}, "neighbours": {"Y": "4 Fe at 2.99 Å, 5 Y (1 at 3.27 and 4 at 3.54 Å) and 4 Mg at 3.39 Å", "Mg": "8 Y at 3.39 Å and 4 Mg at 3.54 Å", "Fe": "8 Y at 2.99 Å [cube]"}, "shortest_distances_of_other_pairs_Å": {"Fe–Fe": 3.54, "Mg–Fe": 3.91}, "lowest_mixture_of_other_formulas": [{"formula": "YMg", "space_group": "Pm-3m", "share_of_atoms": 0.5, "formation_energy_eV_per_atom": -0.112, "structure_is_from": "the Materials Project"}, {"formula": "Y6Fe23", "space_group": "Fm-3m", "share_of_atoms": 0.315, "formation_energy_eV_per_atom": -0.017, "structure_is_from": "the Materials Project"}, {"formula": "Y", "share_of_atoms": 0.185}], "energy_above_that_mixture_meV_per_atom": 110}, "structure": {"cell": {"a": 3.544, "c": 7.825}, "sites": [["Y", "2g", 0, 0, 0.2911], ["Mg", "1c", 0.5, 0.5, 0], ["Fe", "1d", 0.5, 0.5, 0.5]], "relaxed_in": "r²SCAN", "before_relaxation": {"source": "a calculated one from the Alexandria database", "space_group": "P4/mmm", "cell": {"a": 3.376, "c": 8.214}, "sites": [["Y", "2g", 0, 0, 0.303], ["Mg", "1c", 0.5, 0.5, 0], ["Fe", "1d", 0.5, 0.5, 0.5]]}}, "notes_on_the_results": {"notes": ["In its magnetic order, a distortion strains the crystal by up to 1.8%, which is averaged out in the structure that is given.", "The search for the ground state has two passes, and its times and messages cover both. That descent is used where it ends clearly lower. The competing phases had no such descent, so a magnetic one may have a lower state too, which would raise the crystal against it.", "The filling of the orbitals can lower the symmetry, and so split sites and k-points that would be equivalent. The space group, polarity and names of k-points here are those of the structure with any slight distortion averaged out. To within 0.01 Å, the relaxed atoms themselves have the space group Pmmm."]}, "run_times": {"relaxation_and_ground_state": ["The learned potential PET-OMat, first guess at the structure, which DFT may not use (4 atoms): 11 s on 4 vCPUs (AMD EPYC).", "r²SCAN single point, 2 runs (4 atoms): 9 s (100 k-points, spin-polarised) and 9 s (294 k-points, light settings) on 4 vCPUs (Intel Xeon).", "r²SCAN single point, 4 runs (spin-polarised): from 8 s (16 atoms, 128 k-points, light settings) to 62 s (16 atoms, 224 k-points) on 16 vCPUs, summing to 89 s.", "r²SCAN relaxation (4 atoms, 384 k-points, spin-polarised, 11 steps): 3.2 min on 4 vCPUs (Intel Xeon).", "r²SCAN relaxation (4 atoms, 2,028 k-points, spin-polarised, 6 steps): 39 s on 16 vCPUs (AMD EPYC).", "r²SCAN single point, 11 runs (spin-polarised, light settings): from 17 s (4 atoms, 300 k-points) to 41 s (4 atoms, 384 k-points) on 4 vCPUs (Intel Xeon), summing to 5.3 min.", "r²SCAN single point (8 atoms, 1,014 k-points, spin-polarised): 13 s on 16 vCPUs (AMD EPYC).", "r²SCAN relaxation, 2 runs (spin-polarised, 6 steps): 11 s (8 atoms, 192 k-points) and 53 s (16 atoms, 108 k-points) on 16 vCPUs.", "r²SCAN relaxation, 7 runs (spin-polarised): from 37 s (8 atoms, 216 k-points, 5 steps) to 2.3 min (4 atoms, 2,028 k-points, 6 steps) on 4 vCPUs (Intel Xeon), summing to 8.6 min.", "r²SCAN relaxation (8 atoms, 1,014 k-points, spin-polarised, 5 steps): 3.7 min on 16 vCPUs (Intel Xeon).", "r²SCAN single point, 14 runs (light settings): from 5 s (4 atoms, 300 k-points) to 50 s (16 atoms, 84 k-points, spin-polarised) on 4 vCPUs (Intel Xeon), summing to 4.5 min.", "r²SCAN single point with band energies (4 atoms, 2,028 k-points, bands at 373 k-points, spin-polarised): 2.4 min on 4 vCPUs (Intel Xeon).", "Together these used 3.5 vCPU-hours."]}}